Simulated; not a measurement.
{"molecule": "ZrHF2", "what": "How difluorohydridozirconium ionises, takes up an electron and breaks into ions, in the gas", "formula": "HF2Zr", "about": "Each species is calculated as one molecule in vacuum, in its lowest form found. Molecules are chosen to fill series, and some have never been made.", "series": ["The ions of MHF2, in the gas", "The ions of ZrF2X, in the gas", "The ions of ZrHₙF2, in the gas", "The ions of ZrH₃₋ₙFₙ, in the gas", "The ions of ZrHFₙ, in the gas", "Ions by the loss of H from MHF2, in the gas", "Ions by the loss of X from ZrF2X, in the gas", "Ions by the loss of H from ZrH₃₋ₙFₙ, in the gas", "Ions by the loss of H from ZrHFₙ, in the gas", "Ions by the loss of F from MHF2, in the gas", "Ions by the loss of F from ZrF2X, in the gas", "Ions by the loss of F from ZrHₙF2, in the gas", "Ions by the loss of F from ZrH₃₋ₙFₙ, in the gas", "Ions by the loss of F from ZrHFₙ, in the gas"], "method": {"program": "PySCF 2.15.1, with density fitting. Our own code converges most of its orbitals, by direct minimisation, moves the atoms, and does some of its sums in a faster order.", "structures": "Relaxed in ωB97X-D3(BJ) and def2-TZVP (def2-SVP on C and H past 12 atoms), with core potentials beyond Kr, and with diffuse s and p functions for an anion. Differences of its forces gave the harmonic vibrations. Hirshfeld's charges and spins rest on spherical, spin-restricted Hartree–Fock atoms in their ground configurations, with fractional fillings.", "search": "A neutral's shapes, conformers and spins were searched with the learned potential OrbMol-v2, and then with DFT. Each ion was relaxed in its likely spins, first in def2-SVP, from the neutral's structure, from forms that the potential proposed and, with up to 8 atoms, from stretched and bent ones. It's the lowest form that any start reached, even if its bonds changed. Other isomers weren't searched for, and may lie lower.", "energies": "Differences of single points on those structures, with all electrons and scalar relativity (X2C), in x2c-TZVPPall with diffuse s, p and d functions (on H, x2c-TZVPall with a diffuse s). Each electronic state is the lowest found in ωB97X-D3(BJ), and the other methods start from it. Open shells are unrestricted, and so is a singlet where that was found to lower it. The main method is ωB97M-V, whose VV10 term is added after convergence, and B2GP-PLYP is a double hybrid. Each species has the spin that is lowest in ωB97M-V, unless all three other functionals put another lower. PBE0, and r²SCAN more so, tend to spread a hole or an extra electron too widely, which makes such ions too stable. An anion counts only if it holds its electron, in ωB97M-V and at its own structure, since the energy of one that doesn't depends on the basis.", "CCSD(T)": "On BHandHLYP's determinant of the same state, in x2c-QZVPPall with diffuse s to f functions (on H, x2c-TZVPPall with diffuse s and p). The empty orbitals are cut to the natural ones with fillings over about 10⁻⁴, and MP2 adds the rest. The valence is correlated, with the outer core of groups 1 to 12 and the filled d shell of groups 13 and 14. It isn't extrapolated to a complete basis.", "shared_terms": "Every method's value includes the same spin–orbit shift, from two-component X2C with Boettger's screening, in a split-valence basis, with 30% exact and 70% non-collinear Slater exchange, whose spin part is scaled where a transition metal's spin would otherwise change. In tests that scaling itself lowered a state by up to 0.14 eV (2% of an ionisation energy), and which states had it isn't recorded. The shift can also miss much of a degenerate level's lowering, which matters most in small radicals of heavy metals. Adiabatic values and thresholds are for 0 K, with the same unscaled zero-point energies. Vertical ones have none. An affinity is positive where the anion lies below the neutral.", "neutrals_whose_search_was_refined_in_PBE0-D3(BJ)_in_dft": ["ZrF2"]}, "checks_against_measurements": ["On 24 measured vertical ionisation energies of transition metals' compounds (d⁰ and d¹⁰ halides and oxides, metallocenes and two carbonyls), ωB97M-V is off by a mean of 0.22 eV (2.3%), which passes the limit of 5% that was set beforehand, as do its trends. It had no case like this one, so this counts as unchecked.", "On 23 measured adiabatic ionisation energies of transition metals' compounds (small oxides, carbonyls, Cp compounds and three monofluorides), ωB97M-V is off by a mean of 0.22 eV (2.9%), which passes the limit of 5% that was set beforehand, as do its trends. It had no case like this one, so this counts as unchecked.", "On 36 measured adiabatic electron affinities of transition metals' compounds (mostly oxides and carbonyls, with only two halides), ωB97M-V is off by a mean of 0.20 eV (9.8%), which passes the limit of 12% that was set beforehand, as do its trends. It had no case like this one, so this counts as unchecked.", "On 14 measured vertical detachment energies (two thirds of them of metal halides' closed-shell anions), ωB97M-V is off by a mean of 0.13 eV (2.7%), but that is too few to judge. It gave no value for 1 more. Its mean signed error is -2.0%, and its largest is 0.22 eV. Its differences between related molecules are 17% off, and 5 of the 5 that are clearly not zero have the right sign. The other methods' mean errors are PBE0-D3(BJ) 11.1% on 14, r²SCAN-D4 15.0% on 14, B2GP-PLYP-D3(BJ) 5.4% on 14, CCSD(T) 1.2% on 14.", "On 16 measured thresholds of dissociative ionisation (of halomethanes, three hydrides and three carbonyls), ωB97M-V is off by a mean of 0.25 eV (2.1%), which passes the limit of 3% that was set beforehand, as do its trends. It had no case like this one, so this counts as unchecked.", "Vertical affinities and the other thresholds have no check of their own."], "check_of_the_search": "120 of these molecules, of up to 25 atoms, were drawn at random and calculated again from other starts, with twice the search. Of 63 main-group ones, 59 kept their ionisation energies and adiabatic affinity within 0.05 eV (about 0.5% of an ionisation energy), and in 1 a value changed by over 0.2 eV or only one search found the ion. Of 57 with a transition metal, 54 kept their ionisation energies and adiabatic affinity within 0.05 eV (about 0.5% of an ionisation energy), and in none a value changed by over 0.2 eV or only one search found the ion.", "check_in_a_second_code": "Psi4 1.11 repeated ωB97M-V's single points for 56 small molecules drawn at random, from its own first guess and with no search for the electronic state. Of 99 adiabatic ionisation energies and affinities, 88 agree within 0.02 eV (about 0.2% of an ionisation energy, or 1% of an affinity), and 9 differ by over 0.1 eV. In 8 of those Psi4's total energies are the higher, as they would be if it stopped in a higher state. The median difference is 0.3 meV. ", "doubts": ["Some of these results are doubtful; see the notes after them."], "ionisation": {"vertical_ionisation_energy": {"eV": {"ωB97M-V": 8.04, "PBE0-D3(BJ)": 8.11, "r²SCAN-D4": 8.06, "B2GP-PLYP-D3(BJ)": 8.09, "CCSD(T)": 8.08}, "agreement": "They agree on its sign, and span 0.07 eV (1% of ωB97M-V's).", "of_which_eV": {"spin–orbit": 0.0}}, "adiabatic_ionisation_energy": {"eV": {"ωB97M-V": 7.69, "PBE0-D3(BJ)": 7.71, "r²SCAN-D4": 7.67, "B2GP-PLYP-D3(BJ)": 7.74, "CCSD(T)": 7.72}, "agreement": "They agree on its sign, and span 0.07 eV (1% of ωB97M-V's).", "of_which_eV": {"zero-point": 0.05, "spin–orbit": 0.0}}, "the_ion's_relaxation_from_the_neutral's_structure_in_ωB97M-V_eV": -0.4, "the_orbital_that_is_emptied_in_ωB97M-V": {"percent_on": {"Zr 4d": 64, "Zr 5s": 30, "beyond the free atoms' filled and partly filled shells": 4}, "rms_radius_Å": 1.6, "without_that_electron_it_is_a": "singlet"}}, "attachment": {"vertical_electron_affinity": {"eV": {"ωB97M-V": 0.76, "PBE0-D3(BJ)": 0.7, "r²SCAN-D4": 0.65, "B2GP-PLYP-D3(BJ)": 0.77, "CCSD(T)": 0.89}, "agreement": "They agree on its sign, and span 0.24 eV (32% of ωB97M-V's).", "of_which_eV": {"spin–orbit": 0.0}}, "adiabatic_electron_affinity": {"eV": {"ωB97M-V": 0.82, "PBE0-D3(BJ)": 0.8, "r²SCAN-D4": 0.85, "B2GP-PLYP-D3(BJ)": 0.81, "CCSD(T)": 0.93}, "agreement": "They agree on its sign, and span 0.13 eV (16% of ωB97M-V's).", "of_which_eV": {"zero-point": 0.02, "spin–orbit": 0.0}}, "anion's_vertical_detachment_energy": {"eV": {"ωB97M-V": 0.87, "PBE0-D3(BJ)": 0.87, "r²SCAN-D4": 0.91, "B2GP-PLYP-D3(BJ)": 0.86, "CCSD(T)": 0.98}, "agreement": "They agree on its sign, and span 0.12 eV (14% of ωB97M-V's).", "of_which_eV": {"spin–orbit": 0.0}}, "the_ion's_relaxation_from_the_neutral's_structure_in_ωB97M-V_eV": -0.04, "the_extra_electron's_orbital_in_the_relaxed_anion_in_ωB97M-V": {"percent_on": {"Zr 4d": 55, "Zr 5s": 41}, "rms_radius_Å": 2.1, "without_that_electron_it_is_a": "doublet"}}, "breaking": {"a_threshold_is": "The least energy that an electron has to bring, for two parts at rest in their lowest forms. An ion can appear later than that, since no barrier or rate of breaking is calculated, and attachment happens only at the molecule's resonances, which aren't calculated either. A negative threshold means that the step gives out energy. To break a bond into neutrals or an ion pair, an electron usually has to excite the molecule first, which can take several eV more than the energy given. Only the breaks that are listed were calculated, and another, such as one within a ligand or the loss of H2 or HX, may need less.", "breaks": [{"parts": [{"species": "ZrF2", "name": "zirconium difluoride", "spins": {"ZrF2": "triplet"}, "notes": ["Its ions weren't calculated here."]}, {"species": "H", "name": "hydrogen atom", "spins": {"H": "doublet", "H⁺": "singlet", "H⁻": "singlet"}, "in_ωB97M-V_eV": {"adiabatic ionisation energy": 13.45, "adiabatic electron affinity": 0.76}}], "thresholds": [{"bond dissociation energy at 0 K": "ZrHF2 → ZrF2 + H", "eV": {"ωB97M-V": 3.27, "PBE0-D3(BJ)": 3.08, "r²SCAN-D4": 3.12, "B2GP-PLYP-D3(BJ)": 3.16, "CCSD(T)": 3.25}, "agreement": "They agree on its sign, and span 0.19 eV (6% of ωB97M-V's).", "of_which_eV": {"zero-point": -0.14, "spin–orbit": -0.01}}, {"dissociative ionisation": "e⁻ + ZrHF2 → ZrF2 + H⁺ + 2 e⁻", "eV": {"ωB97M-V": 16.72, "PBE0-D3(BJ)": 16.72, "r²SCAN-D4": 16.72, "B2GP-PLYP-D3(BJ)": 16.74, "CCSD(T)": 16.85}, "agreement": "They agree on its sign, and span 0.13 eV (1% of ωB97M-V's).", "of_which_eV": {"zero-point": -0.14, "spin–orbit": -0.01}, "dissociation_energy_of_ZrHF2⁺_into_these_in_ωB97M-V_eV": 9.03}, {"dissociative attachment": "e⁻ + ZrHF2 → ZrF2 + H⁻", "eV": {"ωB97M-V": 2.5, "PBE0-D3(BJ)": 2.5, "r²SCAN-D4": 2.44, "B2GP-PLYP-D3(BJ)": 2.66, "CCSD(T)": 2.53}, "agreement": "They agree on its sign, and span 0.22 eV (9% of ωB97M-V's).", "of_which_eV": {"zero-point": -0.14, "spin–orbit": -0.01}, "dissociation_energy_of_ZrHF2⁻_into_these_in_ωB97M-V_eV": 3.32}]}, {"parts": [{"species": "ZrHF", "name": "fluorohydridozirconium", "spins": {"ZrHF": "triplet", "ZrHF⁺": "doublet", "ZrHF⁻": "doublet"}, "in_ωB97M-V_eV": {"adiabatic ionisation energy": 6.94, "adiabatic electron affinity": 0.84}}, {"species": "F", "name": "fluorine atom", "spins": {"F": "doublet", "F⁺": "triplet", "F⁻": "singlet"}, "in_ωB97M-V_eV": {"adiabatic ionisation energy": 17.43, "adiabatic electron affinity": 3.34}}], "thresholds": [{"bond dissociation energy at 0 K": "ZrHF2 → ZrHF + F", "eV": {"ωB97M-V": 6.94, "PBE0-D3(BJ)": 6.76, "r²SCAN-D4": 6.89, "B2GP-PLYP-D3(BJ)": 6.97, "CCSD(T)": 7.02}, "agreement": "They agree on its sign, and span 0.26 eV (4% of ωB97M-V's).", "of_which_eV": {"zero-point": -0.06, "spin–orbit": -0.01}}, {"dissociative ionisation": "e⁻ + ZrHF2 → ZrHF⁺ + F + 2 e⁻", "eV": {"ωB97M-V": 13.88, "PBE0-D3(BJ)": 13.84, "r²SCAN-D4": 14.02, "B2GP-PLYP-D3(BJ)": 13.99, "CCSD(T)": 14.06}, "agreement": "They agree on its sign, and span 0.22 eV (2% of ωB97M-V's).", "of_which_eV": {"zero-point": -0.04, "spin–orbit": -0.01}, "dissociation_energy_of_ZrHF2⁺_into_these_in_ωB97M-V_eV": 6.18}, {"dissociative ionisation": "e⁻ + ZrHF2 → ZrHF + F⁺ + 2 e⁻", "eV": {"ωB97M-V": 24.37, "PBE0-D3(BJ)": 24.19, "r²SCAN-D4": 24.41, "B2GP-PLYP-D3(BJ)": 24.34, "CCSD(T)": 24.34}, "agreement": "They agree on its sign, and span 0.22 eV (1% of ωB97M-V's).", "of_which_eV": {"zero-point": -0.06, "spin–orbit": -0.01}, "dissociation_energy_of_ZrHF2⁺_into_these_in_ωB97M-V_eV": 16.68}, {"dissociative attachment": "e⁻ + ZrHF2 → ZrHF⁻ + F", "eV": {"ωB97M-V": 6.1, "PBE0-D3(BJ)": 6.02, "r²SCAN-D4": 6.14, "B2GP-PLYP-D3(BJ)": 6.23, "CCSD(T)": 6.03}, "agreement": "They agree on its sign, and span 0.21 eV (3% of ωB97M-V's).", "of_which_eV": {"zero-point": -0.09, "spin–orbit": -0.02}, "dissociation_energy_of_ZrHF2⁻_into_these_in_ωB97M-V_eV": 6.92}, {"dissociative attachment": "e⁻ + ZrHF2 → ZrHF + F⁻", "eV": {"ωB97M-V": 3.6, "PBE0-D3(BJ)": 3.54, "r²SCAN-D4": 3.6, "B2GP-PLYP-D3(BJ)": 3.62, "CCSD(T)": 3.67}, "agreement": "They agree on its sign, and span 0.13 eV (4% of ωB97M-V's).", "of_which_eV": {"zero-point": -0.06, "spin–orbit": 0.0}, "dissociation_energy_of_ZrHF2⁻_into_these_in_ωB97M-V_eV": 4.42}, {"ion pair": "e⁻ + ZrHF2 → ZrHF⁺ + F⁻ + e⁻", "eV": {"ωB97M-V": 10.54, "PBE0-D3(BJ)": 10.62, "r²SCAN-D4": 10.74, "B2GP-PLYP-D3(BJ)": 10.64, "CCSD(T)": 10.71}, "agreement": "They agree on its sign, and span 0.20 eV (2% of ωB97M-V's).", "of_which_eV": {"zero-point": -0.04, "spin–orbit": -0.01}}]}], "notes": ["Some or all of the channels that give an ion of ZrF2 are missing here, and they may need much less than those given."]}, "structures": [{"species": "ZrHF2", "spin": "doublet", "⟨S²⟩_in_ωB97M-V": 0.75, "starts_relaxed": {"by the learned potential": 16, "by DFT": 5}, "in_ωB97X-D3(BJ)": {"parts": [{"part": "Zr", "count": 1, "Hirshfeld_charge_e": 0.76, "Hirshfeld_spin": 0.98}, {"part": "H", "count": 1, "distances_Å": {"Zr–H": 1.875}, "Hirshfeld_charge_e": -0.2, "Hirshfeld_spin": 0.0}, {"part": "F", "count": 2, "distances_Å": {"Zr–F": 1.91}, "Hirshfeld_charge_e": -0.28, "Hirshfeld_spin": 0.01}], "angles_degrees": {"F–Zr–F": [125], "F–Zr–H": [118]}, "zero_point_energy_eV": 0.227, "harmonic_wavenumbers_cm⁻¹": "38i 157 512 648 689 1656", "atoms_Å": "Zr 0.000 0.000 0.000; H 0.411 -1.824 0.140; F -1.757 0.470 -0.582; F 1.332 1.255 0.547"}}, {"species": "ZrHF2⁺", "spin": "singlet", "spins_relaxed": ["singlet", "triplet"], "starts_relaxed": {"by the learned potential": 24, "by DFT": 9}, "in_ωB97X-D3(BJ)": {"parts": [{"part": "Zr", "count": 1, "Hirshfeld_charge_e": 1.42}, {"part": "H", "count": 1, "distances_Å": {"Zr–H": 1.791}, "Hirshfeld_charge_e": -0.09}, {"part": "F", "count": 2, "distances_Å": {"Zr–F": 1.833}, "Hirshfeld_charge_e": -0.17}], "angles_degrees": {"F–Zr–F": [110], "F–Zr–H": [105]}, "zero_point_energy_eV": 0.279, "harmonic_wavenumbers_cm⁻¹": "170 366 532 772 776 1886", "atoms_Å": "Zr 0.000 0.000 0.000; H 0.124 -1.621 0.750; F -1.785 0.410 0.050; F 0.943 1.111 1.111"}}, {"species": "ZrHF2⁻", "spin": "singlet", "spins_relaxed": ["singlet", "triplet"], "electronic_energies_of_other_low_spins_over_this_one_eV": {"triplet": {"ωB97M-V": 0.15, "PBE0-D3(BJ)": 0.05, "r²SCAN-D4": 0.11, "B2GP-PLYP-D3(BJ)": 0.2}}, "starts_relaxed": {"by the learned potential": 40, "by DFT": 16}, "in_ωB97X-D3(BJ)": {"parts": [{"part": "Zr", "count": 1, "Hirshfeld_charge_e": -0.04}, {"part": "H", "count": 1, "distances_Å": {"Zr–H": 1.918}, "Hirshfeld_charge_e": -0.26}, {"part": "F", "count": 2, "distances_Å": {"Zr–F": 1.957}, "Hirshfeld_charge_e": -0.35}], "angles_degrees": {"F–Zr–F": [124], "F–Zr–H": [118]}, "zero_point_energy_eV": 0.206, "harmonic_wavenumbers_cm⁻¹": "134 174 414 554 603 1443", "atoms_Å": "Zr 0.000 0.000 0.000; H 0.419 -1.868 0.106; F -1.780 0.514 -0.631; F 1.373 1.290 0.529"}}], "notes_on_the_results": {"doubts": ["The singlet of ZrF2 lies too close to its triplet to be sure of its spin.", "In the reference determinant of CCSD(T), ZrHF⁻ is a mixture of spins (⟨S²⟩ is 0.93, against 0.75 for a pure doublet), which makes CCSD(T) and B2GP-PLYP-D3(BJ) less sure."]}, "run_times": ["search over shapes, conformers and spins, with the learned potential OrbMol-v2, 2 runs (3 to 4 atoms): 14 to 16 s each on 4 vCPUs (AMD EPYC).", "ωB97X-D3(BJ) relaxations of a neutral species, with its vibrations, and its single points in four functionals and with spin–orbit coupling, and its ions at that structure, its Hartree–Fock orbitals and its dipole in small fields, in PySCF, 4 runs (1 to 4 atoms): 6 to 468 s each on 4 vCPUs (AMD EPYC, Intel Xeon).", "CCSD(T) in a quadruple-zeta basis, in PySCF, 7 runs (3 to 4 atoms): 31 to 153 s each on 8 vCPUs (AMD EPYC).", "search over the ions' shapes, conformers and spins, with the learned potential OrbMol-v2, 2 runs (3 to 4 atoms): 14 to 24 s each on 4 vCPUs (AMD EPYC, Intel Xeon).", "ωB97X-D3(BJ) relaxations of a cation, with its vibrations, and its single points in four functionals and with spin–orbit coupling, in PySCF, 4 runs (1 to 4 atoms): 4 to 133 s each on 4 vCPUs (AMD EPYC, Intel Xeon).", "ωB97X-D3(BJ) relaxations of an anion, with its vibrations, and its single points in four functionals and with spin–orbit coupling, in PySCF, 4 runs (1 to 4 atoms): 4 to 378 s each on 4 vCPUs (AMD EPYC).", "ωB97X-D3(BJ) relaxations of a neutral species, with its vibrations, and its single points in four functionals and with spin–orbit coupling, in PySCF (3 atoms): 160 s on 4 vCPUs (AMD EPYC).", "CCSD(T) in a quadruple-zeta basis, in PySCF, 9 runs (1 to 3 atoms): 4 to 124 s each on 4 vCPUs (AMD EPYC, Intel Xeon)."]}